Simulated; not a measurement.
{"material": "amorphous Si₇₇B₂₃ oxynitride with 23% N", "family": "silicate glasses and oxynitrides", "design": {"base": "Si", "second": "B", "second_percent": 23, "third": null, "third_percent": 0, "fourth": null, "fourth_percent": 0, "nitrogen": 23}, "nominal_atomic_percent": {"B": 8.55, "N": 14.45, "O": 48.38, "Si": 28.62}, "method": "The learned potential PET-MAD-S 1.6 cooled 6 melts of about 100 atoms (starting temperature 4200 to 4500 K) at 120 K/ps, with its pressure corrected to DFT's, to 45% of their starting temperature, and then to 300 K in a few ps. r²SCAN+rVV10 then relaxed each glass's atoms and volume at 0 K. Springs kept the hot anions from pairing. So fast a quench leaves more disorder than a real glass has, and the composition may really crystallise or unmix. VASP then calculated the cells in r²SCAN+rVV10 at one k-point, without spin. A cell counts as relaxed if no force is over 0.15 eV/Å. A learned potential proposes how the ions follow a strain or a field, and directions in which it slides are pinned. That can leave one cell's modulus a fifth too high. The moduli are Voigt's averages, an upper bound. Neighbours are counted within 1.32 times the cation's usual distance to its three nearest anions, and their means are over the cations. The mean bond length averages each kind of bond's median. The formation energy is from the elements' crystals and molecules, whose runs had their own cutoff and k-meshes, with no correction. The electrons' responses are plain r²SCAN's. The spectrum is of independent electrons on a finer mesh, with the empty bands raised by HSE06's shift. Tauc's line is fitted where α is 30,000 to 200,000 per cm, and no gap is given where it ends well below the cells' lowest transitions. The index is at 633 nm, from ε∞ in a finite field, with that spectrum's dispersion.", "check_against_measurements": {"summary": "Against measurements on dense films and bulk glasses of oxides and oxynitrides, this method's mean error, and its root-mean-square error in a change, were: density 1% low and 5% (45 cases); Young's modulus 18% low and 21% (29 cases); index 1% high and 3% (34 cases); dielectric constant κ 3% low and 37% (76 cases); Tauc gap 13% low and 23% (31 cases, and 1 with no value). Over amorphous materials of all sorts, they were 1% high and 2% for 50 bond lengths, and 1% high and 13% for 53 coordination numbers. No formation energy or thermal conductivity was compared.", "properties": {"density": {"bar": "met", "least_change_taken_as_resolved": "12%"}, "Young's modulus": {"bar": "missed, with an error in a change of 21% (23% among films), against a bar of 11% and 64% for predicting no change", "least_change_taken_as_resolved": "26%"}, "refractive index": {"bar": "missed, with an error in a change of 4.1% among films, against a bar of 3.5% and 19% for predicting no change", "least_change_taken_as_resolved": "7%"}, "dielectric constant κ": {"bar": "missed, with an error in a change of 37% (45% among films), against a bar of 15% and 90% for predicting no change", "least_change_taken_as_resolved": "57%"}, "Tauc gap": {"bar": "missed, with an error in a change of 23%, against a bar of 9% and 39% for predicting no change", "least_change_taken_as_resolved": "26%"}, "mean bond length": {"bar": "missed, with an error in a change of 2.7% among films, against a bar of 2% and 22% for predicting no change", "least_change_taken_as_resolved": "4%"}, "mean coordination number": {"bar": "missed, with an error in a change of 13% (15% among films), against a bar of 10% and 69% for predicting no change", "least_change_taken_as_resolved": "17%"}}}, "caution": "Some of these results are doubtful; see the notes after them.", "density_g_per_cm3": {"mean": 2.317, "standard_error": 0.014, "cells": 6}, "youngs_modulus_gpa": {"mean": 84.15, "standard_error": 4.289, "cells": 6}, "refractive_index": {"mean": 1.582, "standard_error": 0.007, "cells": 4}, "static_dielectric_constant": {"mean": 4.538, "standard_error": 0.095, "cells": 4}, "tauc_gap_ev": {"mean": 5.622, "standard_error": 0.131, "cells": 4}, "mean_coordination": {"mean": 3.744, "standard_error": 0.008, "cells": 6}, "mean_bond_length_angstrom": {"mean": 1.61, "standard_error": 0.002, "cells": 6}, "formation_energy_ev_per_atom": {"mean": -2.359, "standard_error": 0.004, "cells": 6}, "reuss_lower_bound_on_youngs_modulus_gpa": 74.34, "neighbours": {"B": {"N": {"number": 1.098, "median_distance_angstrom": 1.44}, "O": {"number": 1.804, "median_distance_angstrom": 1.375}}, "N": {"B": {"number": 0.644, "median_distance_angstrom": 1.44}, "Si": {"number": 2.253, "median_distance_angstrom": 1.734}}, "O": {"B": {"number": 0.317, "median_distance_angstrom": 1.375}, "Si": {"number": 1.693, "median_distance_angstrom": 1.623}}, "Si": {"N": {"number": 1.14, "median_distance_angstrom": 1.734}, "O": {"number": 2.855, "median_distance_angstrom": 1.623}}}, "spectrum": {"note": "Near and below the gap it includes the defect states that so fast a quench leaves.", "photon_energy_ev": [4.6, 5.1, 5.6, 6.1, 6.6, 7.1, 7.6, 8.1, 8.6], "epsilon_2": [0.008, 0.009, 0.03, 0.128, 0.172, 0.291, 0.578, 0.674, 1.068]}, "notes_on_the_results": {"known_limit": "Over the 6 cells of amorphous Si₇₇B₂₃ oxynitride with 23% N, 9 of the 51 B atoms have only two neighbours. The learned potential's fast quench often leaves such atoms, so boron's coordination here, and the properties that depend on it, needn't be a real glass's.", "remarks": ["HSE06's highest filled and lowest empty levels at Γ, which may be a defect's, lie 3.41, 3.61, 4.65, 4.77 eV apart in the cells. It puts the six levels on each side of the gap 0.98 eV further apart, on average, than r²SCAN does.", "Tauc's line is fitted to the cells' mean r²SCAN spectrum of independent electrons, raised by that much, where α is 30,000 to 200,000 cm⁻¹. α first reaches 10,000 cm⁻¹ at 5.90 eV and 100,000 cm⁻¹ at 7.50 eV.", "The cells' own indices are 1.575, 1.573, 1.575, 1.604, and those cells' mean density is 2.322 g/cm³."]}, "run_times": ["melt and quench on the learned potential PET-MAD-S 1.6 (with VASP's single points, to correct its pressure), 6 runs (97 to 102 atoms): 4,523 to 4,774 s each on 4 vCPUs (AMD EPYC).", "r²SCAN+rVV10 relaxation in VASP, 6 runs (97 to 102 atoms): 222 to 497 s each on 16 vCPUs (AMD EPYC, Intel Xeon).", "r²SCAN response to a field in VASP, 4 runs (97 to 102 atoms): 693 to 1,506 s each on 16 vCPUs (AMD EPYC, Intel Xeon).", "r²SCAN response to a field in VASP (again, by damped steps, as the Born charges had missed their sum rule), 2 runs (97 atoms): 1,088 to 1,661 s each on 16 vCPUs (AMD EPYC).", "r²SCAN+rVV10 force constants in VASP, 4 runs (97 to 102 atoms): 380 to 888 s each on 16 vCPUs (AMD EPYC, Intel Xeon).", "r²SCAN+rVV10 elastic constants in VASP, 6 runs (97 to 102 atoms): 643 to 1,521 s each on 16 vCPUs (AMD EPYC).", "HSE06 levels in VASP, 4 runs (97 to 102 atoms): 83 to 220 s each on 16 vCPUs (AMD EPYC, Intel Xeon).", "r²SCAN optical spectrum in VASP, 4 runs (97 to 102 atoms): 350 to 550 s each on 16 vCPUs (AMD EPYC, Intel Xeon)."]}